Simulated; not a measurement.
{"formula": "LaCoGe3", "space_group": "I4mm", "property": "pair of antisites", "of": {"defect": "Co and Ge on each other's sites", "charge": 0}, "method": {"name": "r²SCAN supercell, relaxed in a fixed cell", "program": "dft", "known_error": "It wasn't checked against measurement; in our tests larger cells changed it by up to 0.52 eV, and may change it by more where the two atoms aren't neighbours or leave their sites."}, "notes": ["Two nearby atoms of unlike elements, from among Co, Ge and La, were exchanged in a supercell of 50 atoms that repeats every 9.7 Å, and all atoms were relaxed in the fixed cell.", "An element's sites are numbered in the order in which the structure lists them."], "values": {"energy_to_exchange_two_nearby_atoms_eV": 1.47}, "structure": {"cell": {"a": 4.342, "c": 9.855}, "sites": [["La", "2a", 0, 0, 0], ["Co", "2a", 0, 0, 0.3341], ["Ge", "2a", 0, 0, 0.5667], ["Ge", "4b", 0, 0.5, 0.2415]], "relaxed_in": "r²SCAN", "starting_structure": "a measured one from the Crystallography Open Database"}, "ground_state": {"method": "r²SCAN", "program": "dft", "energy_above_hull_meV_per_atom": 0, "magnetic_order": "none"}, "notes_on_the_results": {"notes": ["The cheapest pair that stays exchanged is Co–Ge1 (2.29 Å), whose exchange takes 1.47 eV.", "The mean distance to the atoms that were nearest to each site goes from 2.34 to 2.62 Å with Ge on Co's site (1 Co and 4 Ge, which end at 2.34 to 2.70 Å) and from 2.29 to 2.34 Å with Co on Ge1's site (1 Ge).", "A learned potential (PET-OMat) gave DFT its first guesses, and found no other low minimum by pushing the atoms around this pair, leaving aside any in which it goes back. Also relaxed: Co–Ge2 (2.35 Å), 0.87 eV higher; Co–La (5.45 Å) from a pushed guess, 4.31 eV higher; Co–La (5.45 Å) from its first guess, 4.52 eV higher. Part of that comparison is only on the relaxation's coarser k-points. Co–La (3.29 Å) and Co–La (3.48 Å) don't count, since on relaxing one of the two atoms goes back to its own site. Further pairs were relaxed only with that potential, which puts Ge1–La (3.14 Å), Ge2–La (3.35 Å) and Ge2–La (3.22 Å) higher, though it can misrank them."]}, "run_times": {"this_property": ["The learned potential PET-OMat, relaxations of a supercell with an antisite pair, 2 runs (50 atoms): 35 s (7 defect positions) and 83 s (1 defect position) on 16 vCPUs.", "r²SCAN relaxation in a fixed cell, 10 runs (50 atoms, 18 k-points): from 63 s (4 steps) to 5.1 min (spin-polarised, 6 steps) on 16 vCPUs, summing to 25 min.", "r²SCAN single point, 13 runs: from 37 s (5 atoms, 1,500 k-points) to 7.5 min (50 atoms, 150 k-points) on 16 vCPUs, summing to 49 min.", "r²SCAN single point (5 atoms, 180 k-points): 18 s on 4 vCPUs (Intel Xeon).", "r²SCAN single point (50 atoms, 150 k-points, spin-polarised): 9.6 min on 32 vCPUs (Intel Xeon).", "Together these used 25 vCPU-hours.", "Its runs, timed or not, include those on the perfect crystal."]}}